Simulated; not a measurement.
{"formula": "MgPd6In8", "space_group": "R-3", "property": "orbital make-up of the electronic states", "method": {"name": "r²SCAN, with Löwdin's projections of the states", "program": "our DFT code", "known_error": "In our tests on 61 crystals, our DFT code and VASP agreed within 0.05 eV on a centre and 1 point on a share nine times in ten, but another choice of orbitals often changes a share by 10 to 60% of itself, and typically moves a centre by 0.1 eV, or by 0.3 for an early metal's d and 0.7 for a metal's p."}, "notes": ["Our DFT code projects the states on free atoms' orbitals, made orthogonal by Löwdin's method, and our own script averages over energy, so counts and shares are approximate.", "A shell's centre is the mean energy of the middle 80% of its filled states, over all its element's atoms, and its marks are the means around their 10% and 90% points. Its count includes its share of the bonds, so a formally empty shell has one too.", "Energies are from the Fermi level, and states are counted down to −12 eV, or −17 for In 5s and In 5p. A shell may have gaps between its marks, so its centre is a mean and needn't be a level. Weight in a distant band can pull a mark far out, and the centre too.", "Densities of states are of both spins, and are converged to about 5%, except beside narrow peaks and in dips. Those at the Fermi level are averaged over about 0.1 eV, so beside a steep edge they take in its tail.", "The rest of the states lies in shells that aren't named, such as most elements' outer s, or in no orbital, as between the atoms. Most metals' empty p shells aren't projected on, so their neighbours' counts and shares take in part of that weight.", "These states are calculated without spin–orbit coupling, which would split In 5p."], "values": {"filled_shells": {"Pd 4d": {"electrons_per_atom": 9.4, "centre_eV": -3.37, "lower_mark_eV": -4.8, "upper_mark_eV": -2.1}, "In 5s": {"electrons_per_atom": 1.1, "centre_eV": -6.06, "lower_mark_eV": -8.5, "upper_mark_eV": -1.7}, "In 5p": {"electrons_per_atom": 2.1, "centre_eV": -3.32, "lower_mark_eV": -7.2, "upper_mark_eV": -0.6}}, "states_at_the_fermi_level_per_eV_per_atom": 0.27, "mean_states_per_eV_per_atom_in_ranges_from_the_fermi_level": {"−1.5 to 0 eV": 0.39, "−0.3 to 0 eV": 0.28, "0 to 0.3 eV": 0.27, "0 to 1.5 eV": 0.24}, "shares_at_the_fermi_level_percent": {"In 5p": 56, "Pd 4d": 24, "In 5s": 10, "the rest": 10}, "states_at_the_fermi_level_per_eV_per_atom_of_its_element": {"Pd 4d": 0.16, "In 5s": 0.053, "In 5p": 0.28}}, "structure": {"cell": {"a": 7.866, "c": 16.595}, "sites": [["Mg", "3a", 0, 0, 0], ["Pd", "18f", 0.0001, 0.3337, 0.6172], ["In", "6c", 0, 0, 0.3324], ["In", "18f", 0.0035, 0.3258, 0.118]], "relaxed_in": "r²SCAN", "starting_structure": "a calculated one from the Alexandria database"}, "ground_state": {"method": "r²SCAN", "program": "our DFT code", "energy_above_hull_meV_per_atom": 0, "magnetic_order": "none"}, "notes_on_the_results": {"notes": ["Within 1.5 eV of the Fermi level the density of states, per eV and atom and averaged over about 0.1 eV, is highest (0.50) at the lower end of that range. Within 1.5 eV of the Fermi level it is lowest (0.20) at +1.00 eV."]}, "run_times": {"this_property": ["Our DFT code, r²SCAN single point with density of states (15 atoms, 6×6×6 k-mesh, 11×11×11 k-mesh for the density of states): 47 s on 16 vCPUs (AMD EPYC)."]}}